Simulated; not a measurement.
{"formula": "MgHgZnF6", "space_group": "P-31c", "property": "Bader charges", "method": {"name": "r²SCAN, with Bader's analysis of the density", "program": "our DFT code", "known_error": "In our tests on over 100 crystals, our DFT code's and VASP's mean charges of an element differed by 0.01 e in the median, and by about 0.3 e at most, in perchlorates, where our DFT code's match a calculation with all the electrons."}, "notes": ["A Bader charge is not an oxidation state: in a salt it's usually smaller, and in an alloy it also counts how the atoms share the space.", "Our own script averages the atoms' charges, and gives any maximum of the density on a bond between two like atoms of a non-metal or metalloid to those atoms.", "The values leave out spin–orbit coupling.", "The remaining notes are on the crystal's structure and ground state.", "The gap of a halide in r²SCAN is typically 25 to 35% too narrow, by our tests."], "values": {"mean_charges_e": {"Mg": 1.79, "Hg": 1.4, "Zn": 1.52, "F": -0.78}, "mean_basin_volumes_Å3": {"Mg": 4.4, "Hg": 18.3, "Zn": 8.5, "F": 14.2}}, "structure": {"cell": {"a": 5.272, "c": 9.667}, "sites": [["Mg", "2c", "1/3", "2/3", 0.25], ["Hg", "2b", 0, 0, 0], ["Zn", "2d", "2/3", "1/3", 0.25], ["F", "12i", 0.0061, 0.3625, 0.139]], "relaxed_in": "r²SCAN", "starting_structure": "a calculated one from the Alexandria database"}, "ground_state": {"method": "r²SCAN", "program": "our DFT code", "energy_above_hull_meV_per_atom": 29, "magnetic_order": "none"}, "run_times": {"this_property": ["Our DFT code, r²SCAN single point with Bader charges (18 atoms, 196 k-points): 19 s on 4 vCPUs (AMD EPYC)."]}}